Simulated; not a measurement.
{"formula": "BaRh2Ga3", "space_group": "Cmcm", "property": "electric field gradients and quadrupole couplings", "method": {"name": "r²SCAN", "program": "dft", "known_error": "In our tests on 74 crystals, 83 quadrupole couplings of various elements lay typically 10% from the measured ones, and within 25% four times in five, though small ones can be far off."}, "notes": ["The gradients are for atoms at rest. Vzz is the tensor's principal value of largest size. A coupling is the size of eQVzz/h, for the isotope's tabulated quadrupole moment Q (Stone, IAEA, INDC(NDS)-0833, 2021). A site's number counts its element's sites in the structure's order."], "caution": "Some of these results are doubtful; see the notes after them.", "structure": {"cell": {"a": 10.67, "b": 7.692, "c": 5.684}, "sites": [["Ba", "4c", 0, 0.151, 0.25], ["Rh", "8e", 0.3091, 0, 0], ["Ga", "4c", 0, 0.5787, 0.25], ["Ga", "8g", 0.1998, 0.7805, 0.25]], "relaxed_in": "r²SCAN", "starting_structure": "a calculated one from the Open Quantum Materials Database"}, "values": {"sites": {"Ba": {"Vzz_1e21_V_per_m2": -12.4, "asymmetry": 0.81, "isotope": "137Ba", "quadrupole_coupling_size_MHz": 70.9, "highest_NQR_line_MHz": 39.2}, "Rh": {"Vzz_1e21_V_per_m2": -7.41, "asymmetry": 0.35}, "Ga1": {"Vzz_1e21_V_per_m2": -7.68, "asymmetry": 0.35, "Vzz_axis": "along a", "isotope": "69Ga", "quadrupole_coupling_size_MHz": 31.8, "highest_NQR_line_MHz": 16.2}, "Ga2": {"Vzz_1e21_V_per_m2": -8.74, "asymmetry": 0.81, "Vzz_axis": "at 37° to its shortest bond (to Rh)", "isotope": "69Ga", "quadrupole_coupling_size_MHz": 36.1, "highest_NQR_line_MHz": 20.0}}}, "ground_state": {"method": "r²SCAN", "program": "dft", "energy_above_hull_meV_per_atom": 0, "magnetic_order": "none"}, "notes_on_the_results": {"notes": ["By Löwdin's projections, Ga1's p orbital along the axis of Vzz holds 0.78 electrons, and the two across it 0.69 each on average; Ga2's p orbital along the axis of Vzz holds 0.78 electrons, and the two across it 0.66 each on average. These counts move charge from anions to cations, so they compare only between sites with like neighbours, and to about 0.03 electron. In our tests an imbalance of under 0.2 electron followed the gradient poorly.", "At Ba and Rh, a coarser mesh of k-points may change the gradient by up to a quarter, or by 0.04 × 10²¹ V/m² where it is small.", "Where the asymmetry is near 1, Vzz's sign and axis say little."]}, "run_times": {"this_property": ["r²SCAN single point with electric field gradients, 2 runs (12 atoms): 8 s (420 k-points) and 19 s (768 k-points) on 16 vCPUs (AMD EPYC).", "r²SCAN single point (12 atoms, 420 k-points): 18 s on 16 vCPUs (AMD EPYC).", "Together these used 12 vCPU-minutes."]}}